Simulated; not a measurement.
{"material": "amorphous Ge₁₄Te₈₆", "family": "infrared chalcogenide glasses", "design": {"base": "Te", "second": "Ge", "second_percent": 14, "third": null, "third_percent": 0, "fourth": null, "fourth_percent": 0}, "nominal_atomic_percent": {"Ge": 14.0, "Te": 86.0}, "method": "A learned potential (a NEP) cooled 6 melts of about 100 atoms (starting temperature 1200 K) at 0.7 K/ps, under 0.3 GPa, and another, PET-MAD, annealed them. r²SCAN+rVV10 then relaxed each glass's atoms and volume at 0 K. The melts were cooled under a load, which was chosen to bring six trial glasses near their measured densities. So fast a quench leaves more disorder than a real glass has, and the composition may really crystallise or unmix. The cells were relaxed in r²SCAN+rVV10 at one k-point, without spin, first by VASP and then more tightly by our DFT code, which moved a cell's atoms by up to 1.21 Å. The density, the neighbours, the spectrum and HSE06's levels are our DFT code's, of the cells as it left them. The moduli, the formation energy and any dielectric constant are VASP's, of the cells as VASP had left them. A cell counts as relaxed if no force is over 0.15 eV/Å. A learned potential proposes how the ions follow a strain or a field, and directions in which it slides are pinned. That can leave one cell's modulus a fifth too high. The moduli are Voigt's averages, an upper bound. Neighbours are counted within 0.4 Å of the sum of their covalent radii but not across four-membered rings, and their means are over the atoms. The mean bond length averages each kind of bond's median. The formation energy is from the elements' crystals and molecules, whose runs had their own cutoff and k-meshes, with no correction. The electrons' responses are plain r²SCAN's. The spectrum is our DFT code's, of independent electrons on a 2×2×2 mesh, with the empty bands raised by HSE06's shift. Tauc's line is fitted where α is 100,000 to 400,000 per cm. The index is at 1550 nm, from that spectrum alone. The index leaves out the defects' absorption, below the Tauc gap or under 0.25 eV in r²SCAN. A nearly gapless cell's index can be a fifth from the others'. The gap between a cell's HSE06 levels is left out where its gap at Γ in r²SCAN+rVV10 is under 0.25 eV, as such a cell may have a lower state with spin.", "check_against_measurements": {"summary": "Against measurements on chalcogenide films and glasses, this method's mean error, and its root-mean-square error in a change, were: density 3% low and 4% (32 cases, and 1 with no value); Young's modulus 14% low and 20% (32 cases); index 7% high and 11% (18 cases); dielectric constant κ 4% high and 24% (8 cases, and 2 with no value); Tauc gap 22% low and 29% (27 cases). Over amorphous materials of all sorts, they were 1% high and 2% for 50 bond lengths, and 1% high and 13% for 53 coordination numbers. Between like materials the Tauc gap did no better than predicting no change. There were too few cases to judge dielectric constant κ. No formation energy or thermal conductivity was compared. The check didn't have our DFT code's relaxation, spectra and levels, so the errors with those are untested.", "properties": {"density": {"bar": "met", "least_change_taken_as_resolved": "10%"}, "Young's modulus": {"bar": "missed, with an error in a change of 20%, against a bar of 13% and 44% for predicting no change", "least_change_taken_as_resolved": "22%"}, "refractive index": {"bar": "missed, with an error in a change of 11%, against a bar of 3.5% and 22% for predicting no change", "least_change_taken_as_resolved": "13%"}, "mean bond length": {"bar": "missed, with an error in a change of 2.7% among films, against a bar of 2% and 22% for predicting no change", "least_change_taken_as_resolved": "4%"}, "mean coordination number": {"bar": "missed, with an error in a change of 13% (15% among films), against a bar of 10% and 69% for predicting no change", "least_change_taken_as_resolved": "17%"}}, "failed": {"Tauc gap, between like materials": "an error in a change of 29%, against a bar of 9% and 24% for predicting no change"}}, "density_g_per_cm3": {"mean": 5.53, "standard_error": 0.026, "cells": 6}, "youngs_modulus_gpa": null, "refractive_index": null, "tauc_gap_ev": {"mean": 0.647, "standard_error": 0.054, "cells": 6}, "mean_coordination": {"mean": 2.447, "standard_error": 0.02, "cells": 6}, "mean_bond_length_angstrom": {"mean": 2.75, "standard_error": 0.006, "cells": 6}, "formation_energy_ev_per_atom": {"mean": 0.093, "standard_error": 0.003, "cells": 6}, "reuss_lower_bound_on_youngs_modulus_gpa": null, "neighbours": {"Ge": {"Ge": {"number": 0.095, "median_distance_angstrom": 2.524}, "Te": {"number": 3.69, "median_distance_angstrom": 2.639}}, "Te": {"Ge": {"number": 0.601, "median_distance_angstrom": 2.639}, "Te": {"number": 1.628, "median_distance_angstrom": 2.834}}}, "spectrum": {"note": "Near and below the gap it includes the defect states that so fast a quench leaves. There one cell's transition can dominate, and so coarse a mesh can exaggerate it. Points that those lowest transitions dominate are left out.", "photon_energy_ev": [0.1, 1.1, 1.6, 2.1, 2.6, 3.1, 3.6], "epsilon_2": [0.0, 7.999, 15.475, 18.642, 18.531, 15.443, 11.574]}, "each_cells_hse06_gap_between_levels_at_gamma_ev": null, "hse06_shift_of_the_spectrum_ev": 0.3, "each_cells_refractive_index": null, "notes_on_the_results": {"why_null": "Values of each_cells_hse06_gap_between_levels_at_gamma_ev, youngs_modulus_gpa, reuss_lower_bound_on_youngs_modulus_gpa, refractive_index and each_cells_refractive_index that aren't known to be sound are left out.", "remarks": ["Cell 1 gave no response to a field. As VASP had left it, its gap in r²SCAN is under 0.25 eV, which is too narrow for a finite field.", "Cell 2 gave no response to a field. The electrons didn't reach self-consistency.", "Cell 3 gave no response to a field. The electrons didn't reach self-consistency.", "Cell 4 gave no response to a field. As VASP had left it, its gap in r²SCAN is under 0.25 eV, which is too narrow for a finite field.", "HSE06's highest filled and lowest empty levels at Γ may be a defect's.", "HSE06's shift is how much further apart it puts the six levels on each side of the gap, on average, than r²SCAN does.", "Tauc's line is fitted to the cells' mean r²SCAN spectrum of independent electrons, raised by HSE06's shift, where α is 100,000 to 400,000 cm⁻¹.", "The cells that have a spectrum have a mean density of 5.530 g/cm³."]}, "run_times": ["melt and quench on a learned NEP in LAMMPS, and an anneal on PET-MAD-S 1.6, 6 runs (100 atoms): 632 to 961 s each on 4 vCPUs (AMD EPYC, Intel Xeon).", "r²SCAN+rVV10 relaxation in our DFT code, 6 runs (100 atoms): 85 to 532 s each on 8 vCPUs (AMD EPYC, Intel Xeon).", "r²SCAN optical spectrum and HSE06 levels in our DFT code, 6 runs (100 atoms): 245 to 611 s each on 16 vCPUs (Intel Xeon)."]}